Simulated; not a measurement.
{"formula": "Ba6Zn7F26", "space_group": "C2/m", "property": "infrared spectrum", "method": {"name": "r²SCAN, from the harmonic vibrations at Γ and the Born charges", "program": "dft", "known_error": "In our tests of r²SCAN on 200 measured infrared and Raman lines of 41 crystals, half of the frequencies were within 1.6% and nine in ten within 7%, soft ones worst, but no intensity was compared with a measurement."}, "notes": ["By symmetry, the optical modes are 33Ag + 24Bg, seen in Raman spectra alone; and 23Au + 34Bu, seen in infrared spectra alone.", "Only a few kinds of bond are examined in naming a mode's motion, so it may also stretch others.", "The lines are at their harmonic, transverse frequencies, and a negative one is imaginary. Stability away from Γ wasn't calculated. Intensities are areas, averaged over directions and for a mole of the formula as it's written. A relative one has the largest as 100, and is null where symmetry forbids the line. Brackets give the direction of the field that is absorbed. Only the main shares of the kinetic energy are given.", "The remaining notes are on the crystal's structure and ground state.", "The gap of a halide in r²SCAN is typically 25 to 35% too narrow, by our tests."], "caution": "Some of these results are doubtful; see the notes after them.", "values": {"infrared_active_lines": 57, "strongest_line_cm-1": null, "as_calculated_for_the_unstable_structure": {"strongest_line_cm-1": 222, "its_intensity_km_per_mol": 992, "total_intensity_km_per_mol": 8647, "highest_polar_longitudinal_frequency_cm-1": 489, "lines": [{"frequency_cm-1": -41, "symmetry": "Bg", "relative_intensity": null, "raman_active": true, "kinetic_energy": "F 90%"}, {"frequency_cm-1": 40, "symmetry": "Ag", "relative_intensity": null, "raman_active": true, "kinetic_energy": "Ba 41%, F 39%, Zn 20%"}, {"frequency_cm-1": 41, "symmetry": "Au (∥ b)", "relative_intensity": 8, "raman_active": false, "kinetic_energy": "Ba 51%, F 47%"}, {"frequency_cm-1": 57, "symmetry": "Ag", "relative_intensity": null, "raman_active": true, "kinetic_energy": "Ba 74%, F 22%"}, {"frequency_cm-1": 58, "symmetry": "Bu (⊥ b)", "relative_intensity": 12, "raman_active": false, "kinetic_energy": "Ba 47%, F 37%, Zn 16%"}, {"frequency_cm-1": 59, "symmetry": "Bg", "relative_intensity": null, "raman_active": true, "kinetic_energy": "Ba 47%, F 45%"}, {"frequency_cm-1": 61, "symmetry": "Au (∥ b)", "relative_intensity": 15, "raman_active": false, "kinetic_energy": "Ba 73%, F 23%"}, {"frequency_cm-1": 63, "symmetry": "Bu (⊥ b)", "relative_intensity": 2, "raman_active": false, "kinetic_energy": "Ba 63%, Zn 20%, F 17%"}, {"frequency_cm-1": 70, "symmetry": "Au (∥ b)", "relative_intensity": 2, "raman_active": false, "kinetic_energy": "Zn 55%, F 28%, Ba 16%"}, {"frequency_cm-1": 71, "symmetry": "Ag", "relative_intensity": null, "raman_active": true, "kinetic_energy": "Ba 51%, F 44%"}, {"frequency_cm-1": 73, "symmetry": "Bg", "relative_intensity": null, "raman_active": true, "kinetic_energy": "Ba 77%, F 17%"}, {"frequency_cm-1": 77, "symmetry": "Bu (⊥ b)", "relative_intensity": 10, "raman_active": false, "kinetic_energy": "Ba 49%, Zn 26%, F 25%"}, {"frequency_cm-1": 78, "symmetry": "Au (∥ b)", "relative_intensity": 4, "raman_active": false, "kinetic_energy": "F 51%, Ba 45%"}, {"frequency_cm-1": 81, "symmetry": "Bg", "relative_intensity": null, "raman_active": true, "kinetic_energy": "Ba 76%, F 18%"}, {"frequency_cm-1": 87, "symmetry": "Bu (⊥ b)", "relative_intensity": 15, "raman_active": false, "kinetic_energy": "Ba 58%, Zn 26%, F 17%"}, {"frequency_cm-1": 87, "symmetry": "Ag", "relative_intensity": null, "raman_active": true, "kinetic_energy": "Ba 75%, F 21%"}, {"frequency_cm-1": 92, "symmetry": "Bg", "relative_intensity": null, "raman_active": true, "kinetic_energy": "F 64%, Ba 19%, Zn 17%"}, {"frequency_cm-1": 98, "symmetry": "Bu (⊥ b)", "relative_intensity": 2, "raman_active": false, "kinetic_energy": "Ba 59%, Zn 25%, F 17%"}, {"frequency_cm-1": 98, "symmetry": "Ag", "relative_intensity": null, "raman_active": true, "kinetic_energy": "Ba 74%, F 15%"}, {"frequency_cm-1": 102, "symmetry": "Bg", "relative_intensity": null, "raman_active": true, "kinetic_energy": "F 65%, Zn 28%"}, {"frequency_cm-1": 102, "symmetry": "Ag", "relative_intensity": null, "raman_active": true, "kinetic_energy": "Ba 73%, F 20%"}, {"frequency_cm-1": 104, "symmetry": "Au (∥ b)", "relative_intensity": 21, "raman_active": false, "kinetic_energy": "F 59%, Ba 21%, Zn 20%"}, {"frequency_cm-1": 110, "symmetry": "Bg", "relative_intensity": null, "raman_active": true, "kinetic_energy": "Zn 64%, F 24%"}, {"frequency_cm-1": 113, "symmetry": "Bu (⊥ b)", "relative_intensity": 5, "raman_active": false, "kinetic_energy": "Ba 52%, F 38%"}, {"frequency_cm-1": 116, "symmetry": "Ag", "relative_intensity": null, "raman_active": true, "kinetic_energy": "Ba 61%, F 31%"}, {"frequency_cm-1": 117, "symmetry": "Bu (⊥ b)", "relative_intensity": 13, "raman_active": false, "kinetic_energy": "Ba 68%, F 20%"}, {"frequency_cm-1": 121, "symmetry": "Au (∥ b)", "relative_intensity": 3, "raman_active": false, "kinetic_energy": "F 78%, Zn 20%"}, {"frequency_cm-1": 122, "symmetry": "Ag", "relative_intensity": null, "raman_active": true, "kinetic_energy": "Ba 71%, F 15%"}, {"frequency_cm-1": 127, "symmetry": "Bu (⊥ b)", "relative_intensity": 5, "raman_active": false, "kinetic_energy": "Zn 39%, F 32%, Ba 29%"}, {"frequency_cm-1": 132, "symmetry": "Au (∥ b)", "relative_intensity": 29, "raman_active": false, "kinetic_energy": "F 71%, Zn 19%"}, {"frequency_cm-1": 134, "symmetry": "Bg", "relative_intensity": null, "raman_active": true, "kinetic_energy": "Zn 65%, F 34%"}, {"frequency_cm-1": 141, "symmetry": "Bu (⊥ b)", "relative_intensity": 30, "raman_active": false, "kinetic_energy": "F 64%, Zn 26%"}, {"frequency_cm-1": 141, "symmetry": "Bg", "relative_intensity": null, "raman_active": true, "kinetic_energy": "F 74%, Ba 19%"}, {"frequency_cm-1": 141, "symmetry": "Ag", "relative_intensity": null, "raman_active": true, "kinetic_energy": "Zn 49%, F 46%"}, {"frequency_cm-1": 144, "symmetry": "Bu (⊥ b)", "relative_intensity": 18, "raman_active": false, "kinetic_energy": "F 44%, Zn 38%, Ba 18%"}, {"frequency_cm-1": 148, "symmetry": "Au (∥ b)", "relative_intensity": 3, "raman_active": false, "kinetic_energy": "F 86%"}, {"frequency_cm-1": 148, "symmetry": "Ag", "relative_intensity": null, "raman_active": true, "kinetic_energy": "Zn 60%, F 21%, Ba 19%"}, {"frequency_cm-1": 149, "symmetry": "Bu (⊥ b)", "relative_intensity": 4, "raman_active": false, "kinetic_energy": "Zn 45%, F 44%"}, {"frequency_cm-1": 153, "symmetry": "Ag", "relative_intensity": null, "raman_active": true, "kinetic_energy": "Zn 50%, F 28%, Ba 22%"}, {"frequency_cm-1": 154, "symmetry": "Bg", "relative_intensity": null, "raman_active": true, "kinetic_energy": "F 85%"}, {"frequency_cm-1": 157, "symmetry": "Ag", "relative_intensity": null, "raman_active": true, "kinetic_energy": "F 72%, Zn 24%"}, {"frequency_cm-1": 160, "symmetry": "Bg", "relative_intensity": null, "raman_active": true, "kinetic_energy": "F 62%, Zn 23%"}, {"frequency_cm-1": 162, "symmetry": "Bu (⊥ b)", "relative_intensity": 8, "raman_active": false, "kinetic_energy": "F 75%, Zn 18%"}, {"frequency_cm-1": 163, "symmetry": "Au (∥ b)", "relative_intensity": 12, "raman_active": false, "kinetic_energy": "F 68%, Zn 22%"}, {"frequency_cm-1": 167, "symmetry": "Ag", "relative_intensity": null, "raman_active": true, "kinetic_energy": "F 85%"}, {"frequency_cm-1": 168, "symmetry": "Au (∥ b)", "relative_intensity": 0, "raman_active": false, "kinetic_energy": "F 76%, Zn 18%"}, {"frequency_cm-1": 177, "symmetry": "Bu (⊥ b)", "relative_intensity": 1, "raman_active": false, "kinetic_energy": "Zn 56%, F 39%"}, {"frequency_cm-1": 177, "symmetry": "Au (∥ b)", "relative_intensity": 0, "raman_active": false, "kinetic_energy": "F 94%"}, {"frequency_cm-1": 178, "symmetry": "Bg", "relative_intensity": null, "raman_active": true, "kinetic_energy": "F 82%"}, {"frequency_cm-1": 183, "symmetry": "Bu (⊥ b)", "relative_intensity": 24, "raman_active": false, "kinetic_energy": "F 64%, Zn 34%"}, {"frequency_cm-1": 186, "symmetry": "Bu (⊥ b)", "relative_intensity": 28, "raman_active": false, "kinetic_energy": "F 66%, Zn 33%"}, {"frequency_cm-1": 186, "symmetry": "Ag", "relative_intensity": null, "raman_active": true, "kinetic_energy": "F 86%"}, {"frequency_cm-1": 193, "symmetry": "Bg", "relative_intensity": null, "raman_active": true, "kinetic_energy": "F 78%, Zn 15%"}, {"frequency_cm-1": 193, "symmetry": "Au (∥ b)", "relative_intensity": 22, "raman_active": false, "kinetic_energy": "F 75%, Zn 23%"}, {"frequency_cm-1": 198, "symmetry": "Bu (⊥ b)", "relative_intensity": 24, "raman_active": false, "kinetic_energy": "F 55%, Zn 44%"}, {"frequency_cm-1": 198, "symmetry": "Ag", "relative_intensity": null, "raman_active": true, "kinetic_energy": "F 76%, Zn 17%"}, {"frequency_cm-1": 204, "symmetry": "Bu (⊥ b)", "relative_intensity": 65, "raman_active": false, "kinetic_energy": "F 70%, Zn 21%"}, {"frequency_cm-1": 204, "symmetry": "Bg", "relative_intensity": null, "raman_active": true, "kinetic_energy": "F 77%, Zn 22%"}, {"frequency_cm-1": 206, "symmetry": "Au (∥ b)", "relative_intensity": 6, "raman_active": false, "kinetic_energy": "F 89%"}, {"frequency_cm-1": 212, "symmetry": "Ag", "relative_intensity": null, "raman_active": true, "kinetic_energy": "F 92%"}, {"frequency_cm-1": 215, "symmetry": "Ag", "relative_intensity": null, "raman_active": true, "kinetic_energy": "F 92%"}, {"frequency_cm-1": 216, "symmetry": "Bg", "relative_intensity": null, "raman_active": true, "kinetic_energy": "F 97%"}, {"frequency_cm-1": 216, "symmetry": "Au (∥ b)", "relative_intensity": 5, "raman_active": false, "kinetic_energy": "F 56%, Zn 41%"}, {"frequency_cm-1": 222, "symmetry": "Bu (⊥ b)", "relative_intensity": 100, "raman_active": false, "kinetic_energy": "F 68%, Zn 29%"}, {"frequency_cm-1": 224, "symmetry": "Bu (⊥ b)", "relative_intensity": 7, "raman_active": false, "kinetic_energy": "F 74%, Zn 26%"}, {"frequency_cm-1": 230, "symmetry": "Bg", "relative_intensity": null, "raman_active": true, "kinetic_energy": "F 90%"}, {"frequency_cm-1": 233, "symmetry": "Ag", "relative_intensity": null, "raman_active": true, "kinetic_energy": "F 74%, Zn 25%"}, {"frequency_cm-1": 236, "symmetry": "Ag", "relative_intensity": null, "raman_active": true, "kinetic_energy": "F 71%, Zn 28%"}, {"frequency_cm-1": 236, "symmetry": "Au (∥ b)", "relative_intensity": 2, "raman_active": false, "kinetic_energy": "F 95%"}, {"frequency_cm-1": 237, "symmetry": "Bg", "relative_intensity": null, "raman_active": true, "kinetic_energy": "F 99%", "motion": "stretches Zn–F"}, {"frequency_cm-1": 240, "symmetry": "Au (∥ b)", "relative_intensity": 53, "raman_active": false, "kinetic_energy": "F 77%, Zn 22%"}, {"frequency_cm-1": 251, "symmetry": "Ag", "relative_intensity": null, "raman_active": true, "kinetic_energy": "F 75%, Zn 25%"}, {"frequency_cm-1": 252, "symmetry": "Bg", "relative_intensity": null, "raman_active": true, "kinetic_energy": "F 90%"}, {"frequency_cm-1": 254, "symmetry": "Au (∥ b)", "relative_intensity": 4, "raman_active": false, "kinetic_energy": "F 72%, Zn 28%"}, {"frequency_cm-1": 255, "symmetry": "Ag", "relative_intensity": null, "raman_active": true, "kinetic_energy": "F 92%"}, {"frequency_cm-1": 258, "symmetry": "Bu (⊥ b)", "relative_intensity": 5, "raman_active": false, "kinetic_energy": "F 72%, Zn 25%"}, {"frequency_cm-1": 263, "symmetry": "Bu (⊥ b)", "relative_intensity": 1, "raman_active": false, "kinetic_energy": "F 91%"}, {"frequency_cm-1": 269, "symmetry": "Bu (⊥ b)", "relative_intensity": 13, "raman_active": false, "kinetic_energy": "F 82%"}, {"frequency_cm-1": 277, "symmetry": "Au (∥ b)", "relative_intensity": 0, "raman_active": false, "kinetic_energy": "F 98%", "motion": "stretches Zn–F"}, {"frequency_cm-1": 280, "symmetry": "Bg", "relative_intensity": null, "raman_active": true, "kinetic_energy": "Zn 52%, F 48%", "motion": "stretches Zn–F"}, {"frequency_cm-1": 285, "symmetry": "Bg", "relative_intensity": null, "raman_active": true, "kinetic_energy": "F 99%", "motion": "stretches Zn–F"}, {"frequency_cm-1": 285, "symmetry": "Ag", "relative_intensity": null, "raman_active": true, "kinetic_energy": "F 95%", "motion": "stretches Zn–F"}, {"frequency_cm-1": 287, "symmetry": "Bu (⊥ b)", "relative_intensity": 5, "raman_active": false, "kinetic_energy": "F 92%"}, {"frequency_cm-1": 297, "symmetry": "Ag", "relative_intensity": null, "raman_active": true, "kinetic_energy": "F 92%"}, {"frequency_cm-1": 299, "symmetry": "Bg", "relative_intensity": null, "raman_active": true, "kinetic_energy": "F 98%", "motion": "stretches Zn–F"}, {"frequency_cm-1": 305, "symmetry": "Bu (⊥ b)", "relative_intensity": 11, "raman_active": false, "kinetic_energy": "F 92%"}, {"frequency_cm-1": 307, "symmetry": "Ag", "relative_intensity": null, "raman_active": true, "kinetic_energy": "F 94%"}, {"frequency_cm-1": 312, "symmetry": "Au (∥ b)", "relative_intensity": 36, "raman_active": false, "kinetic_energy": "F 77%, Zn 23%", "motion": "stretches Zn–F"}, {"frequency_cm-1": 318, "symmetry": "Bu (⊥ b)", "relative_intensity": 1, "raman_active": false, "kinetic_energy": "F 83%, Zn 17%", "motion": "stretches Zn–F"}, {"frequency_cm-1": 323, "symmetry": "Ag", "relative_intensity": null, "raman_active": true, "kinetic_energy": "F 92%"}, {"frequency_cm-1": 327, "symmetry": "Bu (⊥ b)", "relative_intensity": 2, "raman_active": false, "kinetic_energy": "F 84%, Zn 15%", "motion": "stretches Zn–F"}, {"frequency_cm-1": 333, "symmetry": "Au (∥ b)", "relative_intensity": 13, "raman_active": false, "kinetic_energy": "F 83%, Zn 17%", "motion": "stretches Zn–F"}, {"frequency_cm-1": 336, "symmetry": "Bu (⊥ b)", "relative_intensity": 11, "raman_active": false, "kinetic_energy": "F 85%", "motion": "stretches Zn–F"}, {"frequency_cm-1": 356, "symmetry": "Ag", "relative_intensity": null, "raman_active": true, "kinetic_energy": "F 86%", "motion": "stretches Zn–F"}, {"frequency_cm-1": 369, "symmetry": "Bg", "relative_intensity": null, "raman_active": true, "kinetic_energy": "F 89%", "motion": "stretches Zn–F"}, {"frequency_cm-1": 372, "symmetry": "Bu (⊥ b)", "relative_intensity": 7, "raman_active": false, "kinetic_energy": "F 81%, Zn 18%", "motion": "stretches Zn–F"}, {"frequency_cm-1": 373, "symmetry": "Au (∥ b)", "relative_intensity": 18, "raman_active": false, "kinetic_energy": "F 82%, Zn 18%", "motion": "stretches Zn–F"}, {"frequency_cm-1": 382, "symmetry": "Bg", "relative_intensity": null, "raman_active": true, "kinetic_energy": "F 84%, Zn 16%", "motion": "stretches Zn–F"}, {"frequency_cm-1": 385, "symmetry": "Au (∥ b)", "relative_intensity": 34, "raman_active": false, "kinetic_energy": "F 92%", "motion": "stretches Zn–F"}, {"frequency_cm-1": 390, "symmetry": "Bu (⊥ b)", "relative_intensity": 76, "raman_active": false, "kinetic_energy": "F 87%", "motion": "stretches Zn–F"}, {"frequency_cm-1": 392, "symmetry": "Ag", "relative_intensity": null, "raman_active": true, "kinetic_energy": "F 78%, Zn 21%", "motion": "stretches Zn–F"}, {"frequency_cm-1": 396, "symmetry": "Bu (⊥ b)", "relative_intensity": 5, "raman_active": false, "kinetic_energy": "F 90%", "motion": "stretches Zn–F"}, {"frequency_cm-1": 404, "symmetry": "Bg", "relative_intensity": null, "raman_active": true, "kinetic_energy": "F 90%", "motion": "stretches Zn–F"}, {"frequency_cm-1": 405, "symmetry": "Ag", "relative_intensity": null, "raman_active": true, "kinetic_energy": "F 84%, Zn 15%", "motion": "stretches Zn–F"}, {"frequency_cm-1": 413, "symmetry": "Bu (⊥ b)", "relative_intensity": 20, "raman_active": false, "kinetic_energy": "F 81%, Zn 18%", "motion": "stretches Zn–F"}, {"frequency_cm-1": 419, "symmetry": "Ag", "relative_intensity": null, "raman_active": true, "kinetic_energy": "F 97%", "motion": "stretches Zn–F"}, {"frequency_cm-1": 441, "symmetry": "Bu (⊥ b)", "relative_intensity": 42, "raman_active": false, "kinetic_energy": "F 74%, Zn 26%", "motion": "stretches Zn–F"}, {"frequency_cm-1": 444, "symmetry": "Au (∥ b)", "relative_intensity": 5, "raman_active": false, "kinetic_energy": "F 97%", "motion": "stretches Zn–F"}, {"frequency_cm-1": 457, "symmetry": "Ag", "relative_intensity": null, "raman_active": true, "kinetic_energy": "F 78%, Zn 21%", "motion": "stretches Zn–F"}, {"frequency_cm-1": 465, "symmetry": "Ag", "relative_intensity": null, "raman_active": true, "kinetic_energy": "F 92%", "motion": "stretches Zn–F"}, {"frequency_cm-1": 477, "symmetry": "Bu (⊥ b)", "relative_intensity": 0, "raman_active": false, "kinetic_energy": "F 91%", "motion": "stretches Zn–F"}, {"frequency_cm-1": 483, "symmetry": "Ag", "relative_intensity": null, "raman_active": true, "kinetic_energy": "F 95%", "motion": "stretches Zn–F"}, {"frequency_cm-1": 485, "symmetry": "Bu (⊥ b)", "relative_intensity": 2, "raman_active": false, "kinetic_energy": "F 94%", "motion": "stretches Zn–F"}, {"frequency_cm-1": 495, "symmetry": "Ag", "relative_intensity": null, "raman_active": true, "kinetic_energy": "F 100%", "motion": "stretches Zn–F"}]}}, "structure": {"cell": {"a": 19.324, "b": 5.913, "c": 12.292, "beta": 128.49}, "sites": [["Ba", "4i", 0.1415, 0, 0.4029], ["Ba", "4i", 0.1582, 0, 0.8991], ["Ba", "4i", 0.3542, 0, 0.8469], ["Zn", "2a", 0, 0, 0], ["Zn", "4h", 0, 0.2436, 0.5], ["Zn", "4i", 0.278, 0, 0.2896], ["Zn", "4i", 0.4842, 0, 0.2199], ["F", "4i", 0.0921, 0, 0.5773], ["F", "4i", 0.1276, 0, 0.1588], ["F", "4i", 0.3553, 0, 0.08], ["F", "4i", 0.388, 0, 0.6704], ["F", "4i", 0.4109, 0, 0.4222], ["F", "8j", 0.0131, 0.2332, 0.6767], ["F", "8j", 0.0203, 0.2496, 0.9087], ["F", "8j", 0.2429, 0.2625, 0.6184], ["F", "8j", 0.2453, 0.2695, 0.8491]], "relaxed_in": "r²SCAN", "starting_structure": "a measured one from the Crystallography Open Database"}, "ground_state": {"method": "r²SCAN", "program": "dft", "energy_above_hull_meV_per_atom": 0, "magnetic_order": "none"}, "notes_on_the_results": {"notes": ["No line or strength counts as a value, since the structure is unstable.", "The Born charges, as means over directions and each element's atoms, are 2.66 for Ba, 2.25 for Zn and −1.22 for F. A line's dipole needn't follow from the mean Born charges, since their principal values run from −1.61 to −0.73 for F.", "An imaginary frequency means that in r²SCAN the crystal would distort along that vibration. Moving the atoms along the vibration at 41i cm⁻¹ would lower the space group to P-1."]}, "run_times": {"this_property": ["r²SCAN DFPT Γ-point phonons, permittivity and Born charges with their ground state (39 atoms, 24 k-points, further k-points of its own for the field's response): 2.6 min on 16 vCPUs (Intel Xeon)."]}}